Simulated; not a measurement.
{"formula": "C12H24N2O6S2V", "space_group": "P1", "property": "band gap", "method": {"name": "HSE06, without phonons or spin–orbit coupling", "program": "dft", "known_error": "In our tests on seven magnetic oxides of Ti or V, HSE06's gap was 0.9 to 2.2 eV wider than the measured one."}, "notes": ["Excitations within a partly filled d shell can absorb light far below this gap.", "Coordinates of k are in the reciprocal axes of the conventional cell.", "The remaining notes are on the crystal's structure and ground state.", "r²SCAN+rVV10 can choose the wrong magnetic order, or give one to a crystal that really has none."], "caution": "The crystal's structure or ground state is in some doubt; see the notes after the results.", "values": {"band_gap_eV": 4.15, "gap_type": "direct", "valence_top_at": "zone-boundary point k = (0, 0.5, 0)", "conduction_bottom_at": "zone-boundary point k = (0, 0.5, 0)", "least_direct_gap_eV": 4.15, "sizes_of_the_largest_moments_within_atomic_spheres_μB": {"V": 0.71, "O": 0.11}}, "structure": {"cell": {"a": 6.563, "b": 7.524, "c": 8.861, "alpha": 77.9, "beta": 77.37, "gamma": 79.05}, "sites": [["N", "1a", 0.0049, -0.0081, -0.0032], ["N", "1a", -0.0009, 0.1191, 0.2735], ["H", "1a", 0.0563, 0.8269, 0.7195], ["H", "1a", 0.0304, 0.8334, 0.2965], ["H", "1a", 0.055, 0.0267, 0.8777], ["H", "1a", 0.1295, 0.482, 0.388], ["H", "1a", 0.2657, 0.9098, 0.3013], ["H", "1a", 0.2828, 0.8123, 0.0467], ["H", "1a", 0.2953, 0.0516, 0.0157], ["H", "1a", 0.2852, 0.1935, 0.2945], ["H", "1a", 0.2805, 0.4013, 0.7156], ["H", "1a", 0.4337, 0.3913, 0.5217], ["H", "1a", 0.5185, 0.246, 0.6891], ["H", "1a", 0.4463, 0.7677, 0.7489], ["H", "1a", 0.473, 0.437, 0.1668], ["H", "1a", 0.4913, 0.6907, 0.5667], ["H", "1a", 0.6022, 0.5497, 0.7277], ["H", "1a", 0.6458, 0.5203, 0.2175], ["H", "1a", 0.6422, 0.7546, 0.943], ["H", "1a", 0.6933, 0.9795, 0.8573], ["H", "1a", 0.8743, 0.4523, 0.3803], ["H", "1a", 0.8928, 0.1702, 0.5862], ["H", "1a", 0.9658, 0.6139, 0.7972], ["H", "1a", 0.8955, 0.0969, 0.3766], ["H", "1a", 0.9354, 0.3618, 0.6512], ["H", "1a", 0.9792, 0.7082, 0.0563], ["V", "1a", 0.7987, 0.2263, 0.0712], ["C", "1a", 0.0025, 0.2691, 0.5672], ["C", "1a", 0.0291, 0.3774, 0.4002], ["C", "1a", 0.1272, 0.2592, 0.2736], ["C", "1a", 0.1276, 0.9415, 0.2447], ["C", "1a", 0.1516, 0.3852, 0.1144], ["C", "1a", 0.1952, 0.9457, 0.0698], ["C", "1a", 0.3811, 0.3124, 0.6373], ["C", "1a", 0.5603, 0.6902, 0.6681], ["C", "1a", 0.7046, 0.8637, 0.1757], ["C", "1a", 0.7678, 0.8392, 0.8968], ["C", "1a", 0.8777, 0.8397, 0.0326], ["C", "1a", 0.9147, 0.7606, 0.7604], ["O", "1a", 0.0266, 0.3805, 0.0233], ["O", "1a", 0.2835, 0.493, 0.0799], ["O", "1a", 0.61, 0.4009, 0.2085], ["O", "1a", 0.6263, 0.7297, 0.2572], ["O", "1a", 0.6402, 0.0297, 0.1996], ["O", "1a", 0.7076, 0.2876, 0.9116], ["S", "1a", 0.2432, 0.1333, 0.6218], ["S", "1a", 0.7935, 0.7978, 0.5893]], "relaxed_in": "r²SCAN+rVV10", "starting_structure": "a measured one from the Crystallography Open Database"}, "ground_state": {"method": "r²SCAN+rVV10", "program": "dft", "energy_above_hull_meV_per_atom": 116, "band_gap_eV": 2.36, "magnetic_order": "ferromagnetic", "kind_of_order_is_decided_in_this_method": false}, "notes_on_the_results": {"notes": ["Both edges belong to the majority spin.", "The conduction bands are as low at Γ, to within 0.01 eV.", "The remaining notes are on the crystal's structure and ground state.", "Its volume ends 7% smaller than in the measured structure from which it began. The calculation leaves out thermal and zero-point expansion.", "The magnetic order is undecided, since the lowest states are too close to rank with confidence."]}, "run_times": {"this_property": ["HSE06 single point with band energies (47 atoms, 18 k-points, bands at 7 k-points, spin-polarised): 87 s on 16 vCPUs (AMD EPYC)."]}}